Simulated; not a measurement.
{"formula": "Li2CaCeF8", "space_group": "I-4", "property": "relaxed structure and formation energy", "method": {"name": "r²SCAN", "program": "dft", "known_error": "On oxides and halides in our tests, it missed measured formation enthalpies by 0.07 eV per atom and volumes by 1% on average. Its competing phases and elements may have used any of our builds. Put on one zero, their energies agreed within 0.13 meV per atom in nine of ten, but about one magnetic run in fifty ended in another state."}, "notes": ["A learned potential took the relaxation's first steps, and DFT finished it. No distortion of lower symmetry was looked for, except any that an order of spins or orbitals brings, so the crystal may be unstable against one.", "The hull is built from a list of measured and predicted phases of these elements, in the same method. Most of those were relaxed by a learned potential and then loosely by DFT, which in a few left the potential's cell as it was.", "A label such as Li1 counts that element's sites, in the structure's order.", "The formation energy is relative to bcc Li, fcc Ca, fcc Ce and F₂ molecules.", "Our list of phases has no other structure of this formula, so none was compared.", "The gap of a halide in r²SCAN is typically 25 to 35% too narrow, by our tests."], "structure": {"cell": {"a": 5.196, "c": 10.917}, "sites": [["Li", "2a", 0, 0, 0], ["Li", "2c", 0, 0.5, 0.25], ["Ca", "2b", 0, 0, 0.5], ["Ce", "2d", 0, 0.5, 0.75], ["F", "8g", 0.1586, 0.2746, 0.9141], ["F", "8g", 0.1686, 0.7768, 0.3285]], "relaxed_in": "r²SCAN", "before_relaxation": {"source": "a calculated one, made by putting other elements into a structure from the Materials Project or the Crystallography Open Database and relaxing it with the learned potential PET-OMat", "space_group": "I-4", "cell": {"a": 5.285, "c": 10.985}, "sites": [["Li", "2a", 0, 0, 0], ["Li", "2c", 0, 0.5, 0.25], ["Ca", "2b", 0, 0, 0.5], ["Ce", "2d", 0, 0.5, 0.75], ["F", "8g", 0.1587, 0.2771, 0.9144], ["F", "8g", 0.1717, 0.7769, 0.3275]]}}, "values": {"formation_energy_eV_per_atom": -3.807, "energy_above_hull_meV_per_atom": 0, "cohesive_energy_eV_per_atom": 5.16, "band_gap_eV": 3.06, "gap_is_direct": true, "least_direct_gap_eV": 3.06, "density_g_per_cm3": 3.9, "volume_Å3_per_atom": 12.28, "magnetic_order": "none", "dimensions_of_bonding": 3, "is_polar": false, "nearest_neighbours_Å": {"Li–F": 1.89, "Ce–F": 2.25, "Ca–F": 2.32}, "neighbours": {"Li1": "4 F at 1.90 Å [LiF₄ tetrahedron, angles 104 to 121°]", "Li2": "4 F at 1.89 Å [LiF₄ tetrahedron, angles 102 to 126°]", "Ca": "8 F (4 at 2.32 and 4 at 2.37 Å) [CaF₈ triangular dodecahedron]", "Ce": "8 F (4 at 2.25 and 4 at 2.29 Å) [CeF₈ triangular dodecahedron]", "F1": "1 Li at 1.90 Å, 1 Ce at 2.29 Å and 1 Ca at 2.32 Å", "F2": "1 Li at 1.89 Å, 1 Ce at 2.25 Å and 1 Ca at 2.37 Å"}, "shortest_distances_of_other_pairs_Å": {"Li–Ca": 3.67, "Li–Ce": 3.67, "Li–Li": 3.77, "Ca–Ce": 3.77}, "lowest_mixture_of_other_formulas": [{"formula": "LiCeF5", "space_group": "I4_1/a", "share_of_atoms": 0.389, "formation_energy_eV_per_atom": -3.768, "structure_is_from": "the Materials Project"}, {"formula": "Li4CeF8", "space_group": "Pnma", "share_of_atoms": 0.361, "formation_energy_eV_per_atom": -3.493, "structure_is_by_analogy": true}, {"formula": "CaF2", "space_group": "Fm-3m", "share_of_atoms": 0.25, "formation_energy_eV_per_atom": -4.245, "structure_is_from": "the Materials Project"}], "energy_above_that_mixture_meV_per_atom": -19}, "notes_on_the_results": {"notes": ["Through its 4 F, each Li shares corners with 4 Ca and 4 Ce. Through its 8 F, Ca shares edges with 4 Ce, and corners with 8 Li. Through its 8 F, Ce shares edges with 4 Ca, and corners with 8 Li.", "The relaxed crystal is itself among the listed phases, one from Alexandria.", "No moments survive from a start with parallel spins.", "The band gap is direct, at Γ."]}, "run_times": {"relaxation_and_ground_state": ["r²SCAN single point, 2 runs (12 atoms): 10 s (75 k-points, spin-polarised) and 17 s (245 k-points) on 4 vCPUs (Intel Xeon).", "r²SCAN relaxation (12 atoms, 75 k-points, 5 steps): 14 s on 4 vCPUs (Intel Xeon).", "r²SCAN single point with band energies, 3 runs (12 atoms, 75 k-points): from 11 s (bands at 19 k-points) to 22 s (bands at 80 k-points) on 4 vCPUs (Intel Xeon), summing to 47 s.", "Together these used 5.9 vCPU-minutes."]}}